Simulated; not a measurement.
{"formula": "LaCe2MoN5", "space_group": "I4/mcm", "property": "magnetic ground state among collinear orders", "method": {"name": "r²SCAN", "program": "dft", "known_error": "On compounds of Ce, Yb and the actinides in our tests, it told rightly whether a magnet has a net moment or is an antiferromagnet in 29 of 41, and gave moments to 30 of 43 that have no magnetic order. Its competing phases and elements may have used any of our builds. Put on one zero, their energies agreed within 0.13 meV per atom in nine of ten, but about one magnetic run in fifty ended in another state."}, "notes": ["The moments are spins alone, and a site's is that within a sphere whose radius is about 0.4 of its atom's shortest bond.", "r²SCAN leaves the 4f electron of trivalent Ce at the Fermi level, which can make an insulator a metal. A partly filled 4f shell has several states in r²SCAN, and a calculation can end in one that is up to 0.1 eV per atom above the lowest.", "r²SCAN can give a metal moments that are too large, or that the real one lacks, and can choose the wrong order.", "The moment on Ce is the spin alone, without the orbital moment, which opposes the spin and is usually larger."], "caution": "Some of these results are doubtful; see the notes after them.", "structure": {"cell": {"a": 6.805, "c": 11.551}, "sites": [["La", "4a", 0, 0, 0.25], ["Ce", "8h", 0.1762, 0.6762, 0], ["Mo", "4b", 0, 0.5, 0.25], ["N", "4c", 0, 0, 0], ["N", "16l", 0.1508, 0.6508, 0.3506]], "relaxed_in": "r²SCAN", "starting_structure": "a calculated one from the Alexandria database"}, "values": {"magnetic_order": "antiferromagnetic", "kind_of_order_is_decided_in_this_method": true, "net_moment_μB_per_formula_unit": 0.0, "site_moments_μB": {"Ce": [0.65, -0.65]}, "list_of_orders": [{"order": "the ground state's order (spins opposed in all of the Ce–Ce pairs at 3.43 Å, half at 3.55 Å, all at 5.02 Å and all at 5.95 Å)", "energy_meV_per_magnetic_atom": -12.0}, {"order": "spins opposed in all of the Ce–Ce pairs at 3.43 Å, half at 3.55 Å, none at 5.02 Å and half at 5.95 Å", "energy_meV_per_magnetic_atom": -9.6}, {"order": "spins opposed in all of the Ce–Ce pairs at 3.43 Å, half at 3.55 Å, all at 5.02 Å and none at 5.95 Å", "energy_meV_per_magnetic_atom": -7.7}, {"order": "spins opposed in half of the Ce–Ce pairs at 3.43 Å, half at 3.55 Å, half at 5.02 Å and half at 5.95 Å", "energy_meV_per_magnetic_atom": -2.4}, {"order": "parallel spins", "energy_meV_per_magnetic_atom": 0}]}, "ground_state": {"method": "r²SCAN", "program": "dft", "energy_above_hull_meV_per_atom": 20}, "notes_on_the_results": {"notes": ["By their coarse meshes of k-points, the list's energies can be several meV off.", "Spins are opposed in all of the Ce–Ce pairs at 3.39 Å and in half at 3.55 Å. The spins form alternating (100) layers, 1.0 to 2.4 Å apart. The pairs that N bridges at over 140° are Ce–N–Ce at 5.02 Å (180°), all opposed.", "This is the lowest state found from ten collinear starts. The list's distances and energies, per Ce, are from rougher runs with fewer k-points, on the structure relaxed from parallel spins. With the two compared states relaxed and with the full k-points, this state lies 15.0 meV per Ce below parallel spins. The list leaves out further states, from +1.1 up.", "In its magnetic order, a distortion shifts atoms by up to 0.05 Å, which is averaged out in the structure that is given. Before that averaging, Ce has 8 N at 2.40 to 2.84 Å.", "The ground state's bands, in r²SCAN, touch or overlap only slightly, and that functional can close a real gap."]}}